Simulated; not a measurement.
{"formula": "Cr2Rh9Cu", "space_group": "P4/mmm", "property": "magnetocrystalline anisotropy and orbital moments", "method": {"name": "r²SCAN with spin–orbit coupling, in the projected form, by second variation, summed by tetrahedra", "program": "dft", "known_error": "On 20 ferromagnetic metals in our tests, given their measured structures and orders, it had the measured easy direction for 16 and the anisotropy constant within a factor of two for 10, but another order can reverse its sign. r²SCAN has no unique form for spins that can tilt. On 60 random magnets with small cells, in the DFT code but with smearing, older PAW data and coarser k-meshes, the spin–orbit part in its multicollinear form, which we trust less, differed from the projected form's by a median of 21%, and had the other sign for 6. In the projected form, second variation came within 10% of self-consistent runs for 56 of the 58 of those that had both."}, "notes": ["The anisotropy is for 0 K, and includes the dipolar energy. We haven't tested the orbital moments against measurements.", "The remaining notes are on the crystal's structure and ground state.", "r²SCAN puts the magnetic metals Cr, Fe and Co too low in energy beside many of their compounds, so one that has been made can seem unstable, most of all where that element is among its competing phases.", "r²SCAN can give a metal moments that are too large, or that the real one lacks, and can choose the wrong order."], "structure": {"cell": {"a": 3.774, "c": 11.331}, "sites": [["Cr", "2g", 0, 0, 0.3297], ["Rh", "1c", 0.5, 0.5, 0], ["Rh", "2e", 0, 0.5, 0.5], ["Rh", "2h", 0.5, 0.5, 0.3346], ["Rh", "4i", 0, 0.5, 0.1679], ["Cu", "1a", 0, 0, 0]], "relaxed_in": "r²SCAN", "starting_structure": "a calculated one from the Alexandria database"}, "values": {"anisotropy_constant_MJ_per_m3": 0.32, "anisotropy_energy_meV_per_magnetic_atom": 0.16, "easy_axis": "c", "direction_is_clear_of_the_k_point_error": true, "orbital_moments_μB": {"spins along c": {"Cr": 0.016}, "spins along a": {"Cr": 0.014}}}, "ground_state": {"method": "r²SCAN", "program": "dft", "energy_above_hull_meV_per_atom": 19, "magnetic_order": "antiferromagnetic"}, "notes_on_the_results": {"notes": ["In the calculated order, spins are opposed in all of the Cr–Cr pairs at 3.77 Å and in all at 3.86 Å. The real crystal's pattern can be another.", "Spin–orbit coupling is added to the collinear state by second variation. In r²SCAN the spin moments within atomic spheres are Cr ±2.60 μB.", "The easy axis is c. Spins at right angles to it, along a, cost 0.161 meV per magnetic atom more, so K = 0.320 MJ/m³, to within about 0.009 from the k-points and how they are summed.", "In meV per magnetic atom, the energy along a less that along c is made of +0.145 from spin–orbit coupling in second variation with smearing, +0.009 from removing the smearing and +0.007 from the dipolar fields between the atoms (without a sample's shape). Half the change in each element's spin–orbit energy is Cr −0.061, Rh +0.225, Cu −0.040. That splits what two elements cause together equally between them, and would add up to the first part if second order were exact.", "Orbital moments are means over a site's atoms, projected on orthogonalised (Löwdin) atomic orbitals, in second variation, and positive where parallel to the atom's spin.", "The dipolar part is summed over the spin density of the run without spin–orbit coupling. It leaves out each atom's field on itself, taking an atom to be all the points that lie nearest to it.", "In its projected form, r²SCAN sees the spin density only along the direction that is being tested, so a tilt of the spins away from that direction has no exchange field.", "The finest k-mesh has 1,024 points. The directions' energies are summed on it by tetrahedra, which have no smearing but converge more slowly with the k-mesh. The density, the spin and orbital moments and the elements' shares have a Gaussian smearing of 0.1 eV. The PAW data and the cutoff, of 528 eV, are the defaults of the DFT code."]}, "run_times": {"this_property": ["r²SCAN single point (24 atoms, 128 k-points, spin-polarised): 22 s on 8 vCPUs (Intel Xeon).", "NumPy and SciPy, dipolar sum over the spin density: 7 s on 8 vCPUs (Intel Xeon).", "r²SCAN single point with force-theorem magnetic anisotropy, continued from the converged state, 2 runs (24 atoms, 128 k-points, spin-polarised): 85 s and 4.9 min (1,024-point k-mesh for the non-self-consistent bands) on 8 vCPUs (Intel Xeon).", "Together these used 54 vCPU-minutes."]}}